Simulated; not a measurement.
{"material": "AgMg(110) on RhSi(110) (FeSi structure)", "family": "metal films on silicides and a germanide", "design": {"metal": "AgMg(110)", "substrate": "RhSi(110)"}, "interface": "AgMg(110) on RhSi(110) (FeSi structure)", "metal_structure": "caesium chloride", "model": "A clean film on a clean face, at 0 K. It is strained to a common cell with at least six of its atoms to a layer, and never to a smaller one or a multiple of that, even where the two lattices match, so it usually meets the face at many different sites. The work of adhesion is the work to part them, or twice the metal's surface energy if that is less. The contact angle follows from it by the Young–Dupré equation.", "method": "r²SCAN+rVV10 with PAW at 450 eV, in the DFT code. The learned potential PET-MAD searched for the face's reconstruction and the film's placing, and DFT relaxed the lowest that it found, with the ceramic's lower half held and the film's outer layers rigid. There is no dipole correction. Each material's crystal and surface energy, and an insulator's band edges, were calculated once beforehand, and aren't among this design's timed runs.", "check_against_measurements": {"summary": "No measurement of wetting was found for these crystals, so the values are unchecked. On insulating oxides and halides, the same method's changes were 0.73 J/m² off, against 0.84 for predicting none.", "properties": {}}, "warnings": ["The film is perfectly ordered, and none of its elements is let gather at a face. Its contact angle is only formal."], "work_of_adhesion_J_per_m2": 2.18, "work_to_part_J_per_m2": 2.24, "work_to_part_before_sides_relax_J_per_m2": 2.52, "work_to_part_by_PET_MAD_J_per_m2": 1.94, "given_back_as_sides_relax_J_per_m2": {"film": 0.17, "ceramic": 0.11}, "contact_angle_degrees": 0, "metal_surface_energy_J_per_m2": 1.09, "ceramic_surface_energy_mean_of_both_faces_J_per_m2": 1.93, "first_layer_above_highest_ceramic_atom_angstrom": 1.78, "first_layer_to_nearest_ceramic_atom": {"Ag–Si": {"least_angstrom": 2.41, "mean_angstrom": 2.65, "film_atoms": 6, "film_atoms_near_the_least": 5, "near_means_within_angstrom": 0.35}, "Ag–Rh": {"least_angstrom": 2.88, "mean_angstrom": 2.94, "film_atoms": 6, "film_atoms_near_the_least": 6, "near_means_within_angstrom": 0.35}, "Mg–Si": {"least_angstrom": 2.55, "mean_angstrom": 2.75, "film_atoms": 6, "film_atoms_near_the_least": 5, "near_means_within_angstrom": 0.35}, "Mg–Rh": {"least_angstrom": 2.72, "mean_angstrom": 2.89, "film_atoms": 6, "film_atoms_near_the_least": 4, "near_means_within_angstrom": 0.35}}, "in_the_top_angstrom_of_a_cell_of_the_bare_face": "2 Si and 1 Rh", "area_angstrom2": 92.6, "film_principal_strains": [0.005, 0.005], "angle_as_laid_between_film_shortest_in_plane_bond_and_face_shortest_repeat_degrees": 35.3, "k_mesh": [3, 2, 1], "crystals": ["RhSi is indexed in P213, with a = 4.672 Å, as DFT relaxed it. It started from the Materials Project's entry mp-1483, which PET-MAD relaxed first.", "AgMg is indexed in Pm-3m, with a = 3.288 Å, as DFT relaxed it. It started from the Crystallography Open Database's entry 1509456, which PET-MAD relaxed first."], "structure_relaxed_by_PET_MAD": {"cell_angstrom": [[-6.608, 4.672, 0.0], [-6.608, -9.345, 0.0], [0.0, 0.0, 29.06]], "elements": ["Si", "Si", "Si", "Si", "Si", "Si", "Rh", "Rh", "Rh", "Rh", "Rh", "Rh", "Rh", "Rh", "Rh", "Si", "Si", "Si", "Rh", "Rh", "Rh", "Si", "Si", "Si", "Si", "Si", "Si", "Si", "Si", "Si", "Rh", "Rh", "Rh", "Rh", "Rh", "Rh", "Rh", "Rh", "Rh", "Si", "Si", "Si", "Rh", "Rh", "Rh", "Si", "Si", "Si", "Si", "Si", "Si", "Si", "Si", "Si", "Rh", "Rh", "Rh", "Rh", "Rh", "Rh", "Rh", "Rh", "Rh", "Si", "Si", "Si", "Rh", "Rh", "Rh", "Si", "Si", "Si", "Mg", "Mg", "Mg", "Mg", "Mg", "Mg", "Ag", "Ag", "Ag", "Ag", "Ag", "Ag", "Mg", "Mg", "Mg", "Mg", "Mg", "Mg", "Ag", "Ag", "Ag", "Ag", "Ag", "Ag", "Mg", "Mg", "Mg", "Mg", "Mg", "Mg", "Ag", "Ag", "Ag", "Ag", "Ag", "Ag", "Mg", "Mg", "Mg", "Mg", "Mg", "Mg", "Ag", "Ag", "Ag", "Ag", "Ag", "Ag"], "positions_angstrom": [[-8.374, -1.664, 5.5], [-8.374, -6.336, 5.5], [-1.767, -1.664, 5.5], [-4.385, -5.357, 6.058], [-10.993, -5.357, 6.058], [-4.385, -0.684, 6.058], [-8.96, -4.011, 6.05], [-2.353, 0.662, 6.05], [-8.96, 0.662, 6.05], [-11.499, -2.969, 6.742], [-4.891, 1.703, 6.742], [-4.891, -2.97, 6.742], [-6.622, -0.717, 6.918], [-6.622, -5.39, 6.918], [-6.622, 3.955, 6.918], [-7.163, -3.106, 7.457], [-7.163, -7.778, 7.457], [-7.163, 1.567, 7.457], [-9.216, -1.643, 7.741], [-9.216, -6.316, 7.741], [-2.608, -1.643, 7.741], [-9.912, -3.954, 8.247], [-3.304, 0.719, 8.247], [-3.304, -3.954, 8.247], [-4.988, -6.289, 8.676], [-4.988, 3.056, 8.676], [-4.988, -1.616, 8.676], [-7.646, -0.751, 9.295], [-7.646, -5.423, 9.295], [-1.038, -0.751, 9.295], [-12.257, -4.033, 9.315], [-5.649, 0.64, 9.315], [-5.649, -4.033, 9.315], [-8.26, -3.05, 9.936], [-8.26, -7.722, 9.936], [-8.26, 1.622, 9.936], [-9.931, -0.718, 10.317], [-9.929, -5.4, 10.299], [-3.319, -0.722, 10.325], [-10.529, -3.103, 10.9], [-3.922, 1.585, 10.919], [-3.917, -3.074, 10.91], [-5.925, -6.402, 10.951], [-5.93, 2.988, 11.006], [-5.95, -1.651, 10.945], [-6.613, -3.935, 11.525], [-6.602, -8.648, 11.595], [-6.6, 0.727, 11.592], [-8.255, -1.572, 11.962], [-8.307, -6.272, 11.982], [-1.66, -1.625, 12.042], [-4.42, -5.463, 12.642], [-11.052, -5.422, 12.815], [-4.41, -0.751, 12.748], [-9.026, -3.978, 12.534], [-2.363, 0.69, 12.556], [-8.964, 0.728, 12.537], [-11.631, -3.026, 13.425], [-4.974, 1.633, 13.409], [-5.009, -3.022, 13.246], [-6.668, -0.623, 13.593], [-6.681, -5.302, 13.48], [-6.689, 4.024, 13.65], [-7.214, -3.032, 14.139], [-7.277, -7.68, 14.171], [-7.193, 1.612, 14.363], [-9.248, -1.658, 14.182], [-9.23, -6.303, 14.298], [-2.665, -1.79, 14.362], [-9.862, -3.903, 14.745], [-3.245, 0.629, 14.709], [-3.525, -4.118, 14.625], [-8.891, 0.994, 16.822], [-12.272, -3.793, 16.268], [-8.143, -2.167, 16.607], [-16.795, -5.561, 16.808], [-11.366, -6.87, 16.112], [-13.686, -0.669, 16.169], [-10.856, -1.183, 16.523], [-13.988, -6.025, 16.503], [-9.67, -4.819, 16.972], [-11.99, 1.692, 16.209], [-12.87, -9.305, 16.469], [-15.117, -3.075, 16.731], [-11.353, 0.154, 18.871], [-14.54, -4.608, 18.947], [-10.274, -2.981, 18.918], [-5.824, -1.523, 18.847], [-13.448, -7.708, 18.898], [-9.056, -6.255, 19.076], [-8.564, -0.699, 18.96], [-11.839, -5.426, 18.704], [-7.524, -3.86, 18.784], [-16.22, -6.944, 19.078], [-10.772, -8.463, 18.812], [-12.931, -2.169, 18.551], [-9.111, 0.84, 21.235], [-12.415, -3.832, 21.235], [-8.01, -2.275, 21.235], [-16.82, -5.39, 21.235], [-11.314, -6.947, 21.235], [-13.516, -0.718, 21.235], [-10.763, -1.496, 21.236], [-14.067, -6.169, 21.236], [-9.662, -4.611, 21.236], [-11.865, 1.619, 21.236], [-12.966, -9.284, 21.236], [-15.168, -3.054, 21.236], [-11.314, 0.061, 23.56], [-14.618, -4.611, 23.56], [-10.213, -3.054, 23.56], [-5.807, -1.496, 23.56], [-13.517, -7.726, 23.56], [-9.111, -6.169, 23.56], [-8.561, -0.718, 23.56], [-11.865, -5.39, 23.56], [-7.459, -3.832, 23.56], [-16.27, -6.947, 23.56], [-10.763, -8.505, 23.56], [-12.966, -2.275, 23.56]]}, "structure_relaxed_by_DFT": {"cell_angstrom": [[-6.608, 4.672, 0.0], [-6.608, -9.345, 0.0], [0.0, 0.0, 29.06]], "elements": ["Si", "Si", "Si", "Si", "Si", "Si", "Rh", "Rh", "Rh", "Rh", "Rh", "Rh", "Rh", "Rh", "Rh", "Si", "Si", "Si", "Rh", "Rh", "Rh", "Si", "Si", "Si", "Si", "Si", "Si", "Si", "Si", "Si", "Rh", "Rh", "Rh", "Rh", "Rh", "Rh", "Rh", "Rh", "Rh", "Si", "Si", "Si", "Rh", "Rh", "Rh", "Si", "Si", "Si", "Si", "Si", "Si", "Si", "Si", "Si", "Rh", "Rh", "Rh", "Rh", "Rh", "Rh", "Rh", "Rh", "Rh", "Si", "Si", "Si", "Rh", "Rh", "Rh", "Si", "Si", "Si", "Mg", "Mg", "Mg", "Mg", "Mg", "Mg", "Ag", "Ag", "Ag", "Ag", "Ag", "Ag", "Mg", "Mg", "Mg", "Mg", "Mg", "Mg", "Ag", "Ag", "Ag", "Ag", "Ag", "Ag", "Mg", "Mg", "Mg", "Mg", "Mg", "Mg", "Ag", "Ag", "Ag", "Ag", "Ag", "Ag", "Mg", "Mg", "Mg", "Mg", "Mg", "Mg", "Ag", "Ag", "Ag", "Ag", "Ag", "Ag"], "positions_angstrom": [[-8.374, -1.664, 5.5], [-8.374, -6.336, 5.5], [-1.767, -1.664, 5.5], [-4.385, -5.357, 6.058], [-10.993, -5.357, 6.058], [-4.385, -0.684, 6.058], [-8.96, -4.011, 6.05], [-2.353, 0.662, 6.05], [-8.96, 0.662, 6.05], [-11.499, -2.969, 6.742], [-4.891, 1.703, 6.742], [-4.891, -2.97, 6.742], [-6.622, -0.717, 6.918], [-6.622, -5.39, 6.918], [-6.622, 3.955, 6.918], [-7.163, -3.106, 7.457], [-7.163, -7.778, 7.457], [-7.163, 1.567, 7.457], [-9.216, -1.643, 7.741], [-9.216, -6.316, 7.741], [-2.608, -1.643, 7.741], [-9.912, -3.954, 8.247], [-3.304, 0.719, 8.247], [-3.304, -3.954, 8.247], [-4.988, -6.289, 8.676], [-4.988, 3.056, 8.676], [-4.988, -1.616, 8.676], [-7.646, -0.751, 9.295], [-7.646, -5.423, 9.295], [-1.038, -0.751, 9.295], [-12.257, -4.033, 9.315], [-5.649, 0.64, 9.315], [-5.649, -4.033, 9.315], [-8.26, -3.05, 9.936], [-8.26, -7.722, 9.936], [-8.26, 1.622, 9.936], [-9.929, -0.73, 10.324], [-9.934, -5.404, 10.332], [-3.315, -0.722, 10.345], [-10.524, -3.101, 10.934], [-3.916, 1.58, 10.944], [-3.909, -3.084, 10.912], [-5.942, -6.379, 10.935], [-5.938, 2.996, 10.978], [-5.942, -1.659, 10.928], [-6.602, -3.95, 11.528], [-6.591, -8.661, 11.578], [-6.593, 0.722, 11.572], [-8.231, -1.588, 11.96], [-8.257, -6.274, 11.976], [-1.641, -1.622, 12.034], [-4.389, -5.464, 12.624], [-11.006, -5.434, 12.763], [-4.362, -0.769, 12.718], [-8.933, -3.973, 12.522], [-2.292, 0.719, 12.544], [-8.93, 0.719, 12.519], [-11.589, -3.059, 13.328], [-4.934, 1.62, 13.332], [-4.993, -3.042, 13.215], [-6.637, -0.618, 13.557], [-6.636, -5.312, 13.503], [-6.654, 4.014, 13.638], [-7.177, -3.029, 14.154], [-7.227, -7.675, 14.149], [-7.165, 1.623, 14.311], [-9.228, -1.654, 14.166], [-9.206, -6.302, 14.278], [-2.655, -1.801, 14.319], [-9.846, -3.899, 14.702], [-3.24, 0.624, 14.69], [-3.491, -4.117, 14.607], [-8.864, 0.975, 16.793], [-12.262, -3.79, 16.251], [-8.119, -2.194, 16.617], [-16.787, -5.578, 16.764], [-11.356, -6.886, 16.075], [-13.674, -0.68, 16.189], [-10.846, -1.218, 16.507], [-13.979, -6.012, 16.449], [-9.666, -4.806, 16.922], [-11.978, 1.662, 16.184], [-12.837, -9.35, 16.338], [-15.124, -3.072, 16.708], [-11.354, 0.161, 18.812], [-14.521, -4.62, 18.889], [-10.285, -2.987, 18.87], [-5.827, -1.513, 18.783], [-13.425, -7.725, 18.824], [-9.06, -6.254, 19.015], [-8.579, -0.711, 18.946], [-11.83, -5.454, 18.666], [-7.533, -3.867, 18.8], [-16.187, -6.937, 19.023], [-10.751, -8.479, 18.796], [-12.935, -2.18, 18.573], [-9.104, 0.844, 21.154], [-12.408, -3.829, 21.154], [-8.003, -2.271, 21.154], [-16.813, -5.386, 21.154], [-11.306, -6.944, 21.154], [-13.509, -0.714, 21.154], [-10.756, -1.492, 21.154], [-14.06, -6.165, 21.154], [-9.655, -4.607, 21.154], [-11.857, 1.622, 21.154], [-12.958, -9.28, 21.154], [-15.161, -3.05, 21.154], [-11.306, 0.065, 23.478], [-14.61, -4.607, 23.478], [-10.205, -3.05, 23.478], [-5.8, -1.492, 23.478], [-13.509, -7.722, 23.478], [-9.104, -6.165, 23.478], [-8.553, -0.714, 23.478], [-11.857, -5.386, 23.478], [-7.452, -3.829, 23.478], [-16.262, -6.944, 23.478], [-10.756, -8.501, 23.478], [-12.958, -2.271, 23.478]]}, "work_of_adhesion_is_capped": "The calculated work to part is larger than the metal's own work of cohesion, so the work of adhesion is the latter. The work to part is the interface's, and a margin of under about 0.1 J/m² doesn't settle which would break first.", "run_times": ["search of a film's placings with PET-MAD (120 atoms): 90 s on 16 vCPUs (AMD EPYC).", "r²SCAN+rVV10 relaxation of a slab, 5 runs (48 to 120 atoms): 35 to 294 s each on 16 vCPUs (AMD EPYC)."]}